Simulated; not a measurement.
{"formula": "K2Cu3US5", "space_group": "Cmcm", "property": "electric field gradients and quadrupole couplings", "method": {"name": "r²SCAN", "program": "dft", "known_error": "In our tests on 74 crystals, none a known magnet or with a U, 83 quadrupole couplings lay typically 10% from the measured ones, but small ones can be far off, and in four salts with nearly degenerate d orbitals Fe's Mössbauer splittings were mostly 1.6 to 3 times too large."}, "notes": ["The gradients are for atoms at rest. Vzz is the tensor's principal value of largest size. A coupling is the size of eQVzz/h, for the isotope's tabulated quadrupole moment Q (Stone, IAEA, INDC(NDS)-0833, 2021). A site's number counts its element's sites in the structure's order.", "Spin–orbit coupling is left out, which can move the gradients at and beside U. In our tests it moved some heavy elements' by next to nothing, and Bi's in Bi₂Se₃ by over half.", "The gradients are those of the magnetic state, whose order, uneven filling of the orbitals or slight distortion can give a site a gradient or an asymmetry that the structure's symmetry forbids. Where it makes a site's atoms differ, the largest is given. An NQR line leaves out the hyperfine field of that order, which would split it.", "The remaining notes are on the crystal's structure and ground state.", "A partly filled 5f shell has several states in r²SCAN, and a calculation can end in one that is up to 0.1 eV per atom above the lowest, with another gap and another ranking of the magnetic orders.", "The ground state's moments on uranium are the spins alone, without the orbital moments that spin–orbit coupling brings. The real moments on uranium, and their order, may be quite different, or they may vanish.", "r²SCAN puts the filled 5f levels of uranium too high and the empty ones too low, which can close a gap.", "r²SCAN can give a metal moments that are too large, or that the real one lacks, and can choose the wrong order."], "caution": "Some of these results are doubtful; see the notes after them.", "structure": {"cell": {"a": 3.927, "b": 13.953, "c": 17.661}, "sites": [["K", "8f", 0, 0.264, 0.1322], ["Cu", "4c", 0, 0.0531, 0.25], ["Cu", "8f", 0, 0.4593, 0.6454], ["U", "4a", 0, 0, 0], ["S", "4c", 0, 0.6442, 0.25], ["S", "8f", 0, 0.0534, 0.6435], ["S", "8f", 0, 0.3751, 0.5324]], "relaxed_in": "r²SCAN", "starting_structure": "a measured one from the Crystallography Open Database"}, "values": {"sites": {"K": {"Vzz_1e21_V_per_m2": -0.93, "asymmetry": 0.14, "isotope": "39K", "quadrupole_coupling_size_MHz": 1.35, "highest_NQR_line_MHz": 0.677}, "Cu1": {"Vzz_1e21_V_per_m2": 2.81, "asymmetry": 0.68, "Vzz_axis": "along b", "isotope": "63Cu", "quadrupole_coupling_size_MHz": 15.0, "highest_NQR_line_MHz": 8.04}, "Cu2": {"Vzz_1e21_V_per_m2": -1.0, "asymmetry": 0.09, "Vzz_axis": "towards a neighbouring S", "isotope": "63Cu", "quadrupole_coupling_size_MHz": 5.34, "highest_NQR_line_MHz": 2.67}, "U": {"Vzz_1e21_V_per_m2": null}, "S1": {"Vzz_1e21_V_per_m2": 4.51, "asymmetry": 0.23, "isotope": "33S", "quadrupole_coupling_size_MHz": 7.57, "highest_NQR_line_MHz": 3.82}, "S2": {"Vzz_1e21_V_per_m2": -5.02, "asymmetry": 0.42, "isotope": "33S", "quadrupole_coupling_size_MHz": 8.43, "highest_NQR_line_MHz": 4.34}, "S3": {"Vzz_1e21_V_per_m2": 3.57, "asymmetry": 0.07, "isotope": "33S", "quadrupole_coupling_size_MHz": 6.0, "highest_NQR_line_MHz": 3.0}}}, "ground_state": {"method": "r²SCAN", "program": "dft", "energy_above_hull_meV_per_atom": 0, "magnetic_order": "antiferromagnetic", "kind_of_order_is_decided_in_this_method": false}, "notes_on_the_results": {"notes": ["In 10²¹ V/m², Vzz comes out as +12.3 (asymmetry 0.13) at U. That isn't given as a value, since the f shell may be partly filled, and this calculation can't be relied on for which of its orbitals are filled.", "By Löwdin's projections, Cu1's d orbitals hold 9.76 electrons, and dxy + dx²−y² − (dxz + dyz)/2 − dz² is +0.05, with z along the axis of Vzz; Cu2's d orbitals hold 9.74 electrons, and dxy + dx²−y² − (dxz + dyz)/2 − dz² is +0.01, with z along the axis of Vzz. These counts move charge from anions to cations, so they compare only between sites with like neighbours, and to about 0.03 electron. A positive imbalance makes Vzz more positive, but uneven p orbitals, which aren't counted, often outweigh it.", "At K, S1, S2 and S3, a coarser mesh of k-points may change the gradient by up to a quarter, or by 0.04 × 10²¹ V/m² where it is small.", "The remaining notes are on the crystal's structure and ground state.", "The magnetic order is undecided, since the lowest states are too close to rank with confidence."]}, "run_times": {"this_property": ["r²SCAN single point with electric field gradients, 2 runs (44 atoms, spin-polarised): 2.9 min (72 k-points) and 4.1 min (126 k-points) on 16 vCPUs (AMD EPYC).", "r²SCAN single point (44 atoms, 120 k-points, spin-polarised): 5.2 min on 16 vCPUs (AMD EPYC).", "Together these used 3.2 vCPU-hours."]}}